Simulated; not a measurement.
{"formula": "AuZn15", "space_group": "P-6m2", "property": "plasma frequency and Fermi velocity", "method": {"name": "r²SCAN", "program": "The DFT code and BoltzTraP2 26.3.1", "known_error": "In our tests on 28 metals, its plasma frequencies missed the measured ones by 13% in the median and were mostly too high, most of all in the magnets Fe and FeSn, at 1.7 and 2.6 times the measured."}, "notes": ["BoltzTraP2 interpolated the bands from 3600 irreducible k-points. The sums over the Fermi surface are at 300 K, without spin–orbit coupling. The plasma frequency is Drude's, unscreened. All electrons are taken to have one mean free path λ, which isn't calculated. Correlations that make electrons heavier are left out."], "values": {"plasma_frequency_eV": 6.9, "rms_fermi_velocity_1e5_m_per_s": 11.9, "resistivity_times_mean_free_path_1e-16_ohm_m2": 13.1, "lowest_plasma_frequency_eV": 6.56, "highest_plasma_frequency_eV": 7.53, "resistivity_times_mean_free_path_along_best_axis_1e-16_ohm_m2": 11.1, "resistivity_times_mean_free_path_along_worst_axis_1e-16_ohm_m2": 14.5}, "structure": {"cell": {"a": 5.431, "c": 8.941}, "sites": [["Au", "1a", 0, 0, 0], ["Zn", "1b", 0, 0, 0.5], ["Zn", "2h", "1/3", "2/3", 0.2539], ["Zn", "3j", 0.4982, 0.5018, 0], ["Zn", "3k", 0.4998, 0.5002, 0.5], ["Zn", "6n", 0.8315, 0.1685, 0.2529]], "relaxed_in": "r²SCAN", "starting_structure": "a calculated one from the Alexandria database"}, "ground_state": {"method": "r²SCAN", "program": "dft", "energy_above_hull_meV_per_atom": 8, "magnetic_order": "none"}, "notes_on_the_results": {"notes": ["The plasma frequency is 6.56 eV in the ab plane and 7.53 along c, with a root mean square of 6.90. On their own k-mesh, these sums have 0.18 states per eV and atom at the Fermi level.", "The resistivity times λ is 14.5 × 10⁻¹⁶ Ω m² in the ab plane and 11.1 along c, with a harmonic mean of 13.1."]}, "run_times": {"this_property": ["r²SCAN single point with band energies, 13 runs (16 atoms, 245 k-points): from 13 s (bands at 48 k-points) to 1.8 min (bands at 1,254 k-points) on 16 vCPUs (AMD EPYC), summing to 12 min.", "BoltzTraP2, band interpolation and Boltzmann transport, 5 runs (16 atoms, 11 bands): from 14 s (198 irreducible k-points) to 26 s (1,254 irreducible k-points) on 4 vCPUs (AMD EPYC), summing to 95 s.", "BoltzTraP2, band interpolation and Boltzmann transport (16 atoms, 11 bands, 3,600 irreducible k-points): 2.8 min on 32 vCPUs (AMD EPYC).", "Together these used 4.8 vCPU-hours."]}}